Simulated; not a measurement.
{"material": "amorphous Zr₀.₇Al₀.₃O₁.₈₅ on monolayer WS₂", "family": "amorphous insulators on monolayer channels", "design": {"channel": "WS2", "host": "Zr", "guest": "Al", "share": 0.3, "nitrogen": 0}, "what": "one periodic stack of amorphous Zr₀.₇Al₀.₃O₁.₈₅ and monolayer WS₂, with two interfaces", "formula": "Al12W12Zr28H8O78S24", "method": "A stack is periodic, with one perfect trigonal prismatic sheet of 12 formula units between the two faces of a film of the insulator. The film was melted and quenched alone by the learned potential PET-MAD, with every mass set to 25 u, and four hydrogens on each face, which extra anions balance (two H₂O in an oxide). Restraints kept it within 21 Å, the anions apart, and each hydrogen on an anion near its face. That potential, with D3's dispersion, laid the sheet on the film and set the stack's height. Then r²SCAN+rVV10 relaxed its atoms for up to about eight steps at Γ, and r²SCAN at one other k-point lined up the sheet and the film's middle by the potentials at their atoms. The insulator's edges are medians over 6 cells of the glass alone, which PET-MAD quenched and r²SCAN relaxed. They are from PBE0 with 1/ε∞ of exact exchange, in one snapshot of PET-MAD's zero-point and 300 K vibrations. The sheet is cut from the 2H crystal, as r²SCAN+rVV10 relaxes that. Its edges are the free sheet's in HSE06, each moved as spin–orbit coupling moves r²SCAN's. The code is our DFT code, but for the crystal, the spin–orbit shifts and the glass's ε∞, which are VASP's.", "check_against_measurements": {"summary": "This method failed its check, against 20 barriers for holes by photoemission on MoS₂ and WS₂ of one or more layers. A change of insulator was 1.31 eV off (root mean square), where 0.5 was allowed and predicting no change gives 1.28. The values were 1.0 eV off, and the worst, one each of TiO₂ and ZnO, 2.5 eV. Three changes of channel on silica were 0.95 eV off, against 0.57. Six conduction edges by internal photoemission were from 0.4 eV too low to 1.4 eV too high. These figures are from before hydrogen was tethered to the anions in the melt. The channel's gap, which the barrier for electrons subtracts, is unchecked, as are the density, the permittivity and the bonds.", "properties": {}}, "caveats": ["The barriers rest on the dipoles of the film's faces, which the potential and the assumed amount of hydrogen set, and the standard errors leave that out. The potential feels no long-range field, and nothing keeps a film unpolarised. So a stack's barriers are for the film's middle, between faces whose own can differ by 2 eV. An insulator that is grown on a sheet may meet it quite differently, and its screening of the sheet's gap isn't included.", "A stack has a gap if r²SCAN gives it over 0.3 eV at its one k-point. The others are averaged in, and the mean is unsound if they are the majority.", "By our own rule, a cell is partly crystallised if its cations' strongest Bragg peak is over half a perfect crystal's. Glassy ones have 0.15 to 0.4 of it, and some lie between.", "The hybrid's gaps of these glasses can miss those of real films by about 2 eV either way. Silica's is 9.9 eV against a measured 8.9 (Afanas'ev and Stesmans, 2000).", "The quick quench leaves defects in some films, such as molecules of water, or silicon with under four anions."], "against_photoemission": "This very pair wasn't compared. In the check's ZrO₂ on monolayer WS₂, the barrier for holes is 0.57 eV below one group's measured value. This design may miss by another amount.", "this_stack": {"electron_barrier_ev": 2.029, "hole_barrier_ev": 1.913, "r2scan_gap_at_one_k_point_ev": 2.476}, "mean_of_all_stacks": {"electron_barrier_ev": 1.855, "hole_barrier_ev": 2.085, "percent_with_a_gap": 100.0}, "partly_crystallised": false, "strongest_bragg_peak_of_the_cations": 0.258, "closest_pair_across_without_hydrogen": {"atoms": "S–O", "angstrom": 3.14}, "hydrogens_on_no_anion": 0, "oxygens_with_two_or_more_hydrogens": 1, "quench_ps": 14.1, "structure_from_learned_potential": {"lattice_angstrom": [[10.97, 0.0, 0.0], [-5.485, 9.5, 0.0], [0.0, 0.0, 24.532]], "sites_fractional": [["W", 0.165, 0.6665, 0.0576], ["S", 0.8316, 0.3316, 0.9941], ["S", 0.8322, 0.334, 0.1214], ["W", 0.3316, 0.9999, 0.0578], ["S", 0.9988, 0.6668, 0.9936], ["S", 0.9978, 0.6671, 0.1209], ["W", 0.1657, 0.1671, 0.058], ["S", 0.8316, 0.8342, 0.9936], ["S", 0.8324, 0.8345, 0.1204], ["W", 0.3312, 0.4992, 0.0579], ["S", 0.9993, 0.1669, 0.9945], ["S", 0.9983, 0.1667, 0.1216], ["W", 0.4975, 0.8327, 0.0583], ["S", 0.1648, 0.4993, 0.994], ["S", 0.1649, 0.5003, 0.1215], ["W", 0.4977, 0.3328, 0.0576], ["S", 0.1653, 0.0007, 0.994], ["S", 0.1642, 0.9993, 0.1213], ["W", 0.6655, 0.6671, 0.0572], ["S", 0.3313, 0.3331, 0.994], ["S", 0.3322, 0.3338, 0.1217], ["W", 0.8322, 0.0006, 0.0577], ["S", 0.4975, 0.6661, 0.9948], ["S", 0.4994, 0.6666, 0.1214], ["W", 0.6647, 0.1669, 0.0582], ["S", 0.3323, 0.8334, 0.9941], ["S", 0.331, 0.8331, 0.1217], ["W", 0.8323, 0.4998, 0.0572], ["S", 0.4987, 0.1664, 0.9941], ["S", 0.498, 0.1669, 0.1215], ["W", 0.9984, 0.8335, 0.0572], ["S", 0.665, 0.4999, 0.9937], ["S", 0.6658, 0.5005, 0.1204], ["W", 0.9988, 0.3332, 0.0578], ["S", 0.6637, 0.9997, 0.9952], ["S", 0.6652, 0.9998, 0.1218], ["Zr", 0.3935, 0.2167, 0.4055], ["Zr", 0.7424, 0.9054, 0.449], ["O", 0.4594, 0.0554, 0.56], ["O", 0.9262, 0.2702, 0.7041], ["O", 0.5455, 0.7955, 0.6271], ["Al", 0.1878, 0.0831, 0.7729], ["O", 0.7394, 0.9554, 0.2638], ["O", 0.6205, 0.702, 0.4462], ["Zr", 0.9089, 0.2664, 0.4629], ["Zr", 0.3324, 0.7287, 0.3262], ["Zr", 0.0726, 0.0752, 0.5203], ["O", 0.5163, 0.6868, 0.3114], ["Zr", 0.7295, 0.7657, 0.295], ["Zr", 0.4271, 0.7329, 0.5532], ["O", 0.8092, 0.2412, 0.3836], ["O", 0.0195, 0.429, 0.6217], ["O", 0.1208, 0.0495, 0.7049], ["O", 0.3612, 0.6414, 0.3968], ["O", 0.1603, 0.9381, 0.5286], ["Zr", 0.3808, 0.7758, 0.6792], ["O", 0.7047, 0.6274, 0.3515], ["O", 0.2622, 0.2649, 0.7705], ["Zr", 0.8923, 0.5252, 0.5238], ["Zr", 0.1501, 0.3982, 0.5725], ["O", 0.6241, 0.3804, 0.8011], ["O", 0.3872, 0.0365, 0.4328], ["O", 0.0752, 0.4113, 0.4098], ["O", 0.0381, 0.4367, 0.511], ["O", 0.818, 0.8905, 0.7284], ["O", 0.355, 0.8137, 0.4875], ["Al", 0.8427, 0.3494, 0.6501], ["O", 0.587, 0.3093, 0.377], ["O", 0.2529, 0.1471, 0.3471], ["O", 0.0917, 0.0406, 0.6036], ["Al", 0.8908, 0.8305, 0.7801], ["O", 0.1837, 0.3135, 0.6488], ["Zr", 0.9356, 0.8857, 0.6626], ["O", 0.1833, 0.7715, 0.2889], ["O", 0.568, 0.0298, 0.8517], ["O", 0.3077, 0.5439, 0.5073], ["O", 0.1665, 0.4611, 0.7833], ["O", 0.5631, 0.6416, 0.5484], ["Al", 0.1015, 0.7521, 0.6973], ["O", 0.5967, 0.5481, 0.7107], ["O", 0.4048, 0.5246, 0.8239], ["O", 0.4117, 0.4058, 0.4307], ["O", 0.385, 0.6021, 0.7128], ["O", 0.9799, 0.779, 0.7335], ["Zr", 0.2526, 0.9441, 0.6046], ["O", 0.3289, 0.5572, 0.6086], ["Al", 0.3395, 0.6147, 0.7825], ["O", 0.1526, 0.6243, 0.6992], ["O", 0.5103, 0.297, 0.5085], ["O", 0.0276, 0.8485, 0.4001], ["Al", 0.7442, 0.1419, 0.8322], ["O", 0.3097, 0.7913, 0.5996], ["Zr", 0.7009, 0.046, 0.3358], ["O", 0.7306, 0.1722, 0.5099], ["O", 0.85, 0.9071, 0.5252], ["O", 0.7685, 0.4011, 0.5893], ["O", 0.8056, 0.4251, 0.7051], ["Zr", 0.4561, 0.9896, 0.7831], ["Al", 0.234, 0.3612, 0.8184], ["O", 0.759, 0.726, 0.6228], ["O", 0.0192, 0.1909, 0.3324], ["O", 0.1136, 0.2554, 0.8656], ["Zr", 0.7709, 0.0571, 0.7143], ["O", 0.0226, 0.9875, 0.8142], ["O", 0.1856, 0.5244, 0.3019], ["Zr", 0.5883, 0.5312, 0.7898], ["O", 0.5011, 0.9335, 0.3202], ["Zr", 0.5511, 0.2639, 0.5861], ["O", 0.1909, 0.7344, 0.3902], ["Al", 0.9697, 0.1034, 0.8438], ["O", 0.8437, 0.3366, 0.8281], ["O", 0.3543, 0.7768, 0.785], ["O", 0.2377, 0.2825, 0.5359], ["O", 0.5011, 0.4196, 0.5989], ["O", 0.9766, 0.8805, 0.3025], ["O", 0.3103, 0.0369, 0.7917], ["O", 0.9661, 0.1887, 0.5464], ["O", 0.9089, 0.5058, 0.3444], ["O", 0.7917, 0.9227, 0.3645], ["O", 0.6332, 0.9916, 0.4207], ["O", 0.8542, 0.0989, 0.7913], ["Zr", 0.5165, 0.5864, 0.384], ["O", 0.1772, 0.0885, 0.4472], ["Zr", 0.123, 0.4243, 0.6998], ["Zr", 0.0523, 0.0536, 0.3722], ["O", 0.6057, 0.8255, 0.8811], ["O", 0.823, 0.4162, 0.4554], ["Zr", 0.5235, 0.0219, 0.4847], ["O", 0.7577, 0.6953, 0.8158], ["O", 0.0517, 0.7889, 0.6323], ["O", 0.812, 0.2345, 0.283], ["O", 0.9476, 0.0964, 0.4453], ["O", 0.6143, 0.9088, 0.5237], ["O", 0.6664, 0.1613, 0.7629], ["O", 0.7157, 0.1646, 0.6322], ["O", 0.3596, 0.1556, 0.6327], ["Zr", 0.7662, 0.0605, 0.5778], ["Al", 0.766, 0.382, 0.3863], ["Al", 0.7507, 0.7314, 0.5515], ["O", 0.85, 0.0175, 0.6413], ["O", 0.5541, 0.9337, 0.7159], ["Zr", 0.0111, 0.3679, 0.3295], ["Zr", 0.5367, 0.5989, 0.6445], ["O", 0.83, 0.0857, 0.8892], ["O", 0.8025, 0.6333, 0.5148], ["Al", 0.7427, 0.3468, 0.7673], ["Zr", 0.1967, 0.5942, 0.4517], ["Zr", 0.0307, 0.7202, 0.3377], ["O", 0.2826, 0.8963, 0.6897], ["Zr", 0.44, 0.4362, 0.5176], ["O", 0.0785, 0.6778, 0.4873], ["O", 0.7602, 0.6852, 0.2298], ["Al", 0.2091, 0.1696, 0.6522], ["Zr", 0.1827, 0.8793, 0.4537], ["H", 0.6909, 0.9517, 0.2305], ["H", 0.8151, 0.2158, 0.2447], ["H", 0.749, 0.6262, 0.199], ["H", 0.0183, 0.9125, 0.267], ["H", 0.7561, 0.9885, 0.8974], ["H", 0.5612, 0.8834, 0.8744], ["H", 0.5455, 0.7496, 0.9054], ["H", 0.945, 0.3801, 0.8279]]}, "structure_after_r2scan": {"lattice_angstrom": [[10.97, 0.0, 0.0], [-5.485, 9.5, 0.0], [0.0, 0.0, 24.532]], "sites_fractional": [["W", 0.1717, 0.66, 0.0757], ["S", 0.8388, 0.3272, 0.0112], ["S", 0.8385, 0.3264, 0.1391], ["W", 0.3386, 0.9932, 0.0755], ["S", 0.0054, 0.6601, 0.0114], ["S", 0.0051, 0.6605, 0.1395], ["W", 0.1717, 0.1603, 0.0755], ["S", 0.8383, 0.8268, 0.0107], ["S", 0.839, 0.8288, 0.1387], ["W", 0.3383, 0.4932, 0.0759], ["S", 0.0065, 0.1611, 0.0109], ["S", 0.0047, 0.1599, 0.1393], ["W", 0.5042, 0.8259, 0.0753], ["S", 0.1724, 0.4938, 0.0116], ["S", 0.1712, 0.4929, 0.1398], ["W", 0.5045, 0.3262, 0.0754], ["S", 0.172, 0.9937, 0.0114], ["S", 0.1714, 0.9931, 0.1393], ["W", 0.6719, 0.6607, 0.0754], ["S", 0.3382, 0.327, 0.0115], ["S", 0.3382, 0.3263, 0.1396], ["W", 0.8392, 0.9943, 0.0745], ["S", 0.5043, 0.6592, 0.0117], ["S", 0.5055, 0.6604, 0.1397], ["W", 0.6713, 0.1607, 0.075], ["S", 0.3379, 0.8261, 0.0114], ["S", 0.3385, 0.8266, 0.1397], ["W", 0.8388, 0.4937, 0.0754], ["S", 0.5043, 0.16, 0.0112], ["S", 0.5051, 0.16, 0.1394], ["W", 0.0049, 0.8269, 0.0752], ["S", 0.6716, 0.4934, 0.0115], ["S", 0.6712, 0.493, 0.1389], ["W", 0.0055, 0.3267, 0.0752], ["S", 0.6707, 0.9934, 0.0113], ["S", 0.6717, 0.9938, 0.1383], ["Zr", 0.3911, 0.2211, 0.4003], ["Zr", 0.7401, 0.9065, 0.4439], ["O", 0.4565, 0.0549, 0.553], ["O", 0.9205, 0.2659, 0.6974], ["O", 0.5393, 0.7935, 0.6208], ["Al", 0.1889, 0.0842, 0.7675], ["O", 0.7452, 0.9528, 0.2601], ["O", 0.5997, 0.7076, 0.4423], ["Zr", 0.9008, 0.268, 0.4542], ["Zr", 0.3252, 0.732, 0.3182], ["Zr", 0.0693, 0.0776, 0.5143], ["O", 0.5182, 0.6817, 0.3041], ["Zr", 0.7289, 0.7637, 0.2944], ["Zr", 0.425, 0.7331, 0.5458], ["O", 0.8038, 0.2477, 0.3747], ["O", 0.0159, 0.4303, 0.6158], ["O", 0.1201, 0.054, 0.6995], ["O", 0.3519, 0.6412, 0.388], ["O", 0.1573, 0.94, 0.5215], ["Zr", 0.3786, 0.7781, 0.6725], ["O", 0.7028, 0.6353, 0.3546], ["O", 0.2702, 0.2663, 0.7677], ["Zr", 0.8874, 0.5276, 0.5156], ["Zr", 0.1439, 0.3991, 0.5653], ["O", 0.6228, 0.3822, 0.7948], ["O", 0.3845, 0.0392, 0.4261], ["O", 0.0684, 0.414, 0.4019], ["O", 0.0305, 0.4357, 0.5034], ["O", 0.8191, 0.8937, 0.7237], ["O", 0.3537, 0.8155, 0.4797], ["Al", 0.8391, 0.3566, 0.6432], ["O", 0.5821, 0.3163, 0.3693], ["O", 0.2539, 0.1626, 0.3416], ["O", 0.0845, 0.0407, 0.5978], ["Al", 0.892, 0.8334, 0.7752], ["O", 0.1778, 0.313, 0.6429], ["Zr", 0.9321, 0.8881, 0.6568], ["O", 0.1825, 0.7802, 0.281], ["O", 0.5659, 0.0232, 0.8467], ["O", 0.3011, 0.5452, 0.5], ["O", 0.1674, 0.4583, 0.7756], ["O", 0.5614, 0.6424, 0.5432], ["Al", 0.099, 0.7534, 0.6908], ["O", 0.6005, 0.5595, 0.7066], ["O", 0.4057, 0.5298, 0.8179], ["O", 0.409, 0.4076, 0.4277], ["O", 0.3813, 0.602, 0.7046], ["O", 0.9787, 0.7813, 0.7276], ["Zr", 0.2493, 0.9431, 0.5973], ["O", 0.3273, 0.5524, 0.6], ["Al", 0.3376, 0.6131, 0.7745], ["O", 0.1509, 0.626, 0.6928], ["O", 0.5096, 0.2989, 0.5039], ["O", 0.0247, 0.8521, 0.3922], ["Al", 0.7427, 0.1388, 0.8302], ["O", 0.3065, 0.7901, 0.5924], ["Zr", 0.7038, 0.0498, 0.3293], ["O", 0.7267, 0.1793, 0.5043], ["O", 0.8481, 0.9058, 0.5181], ["O", 0.7703, 0.4131, 0.5833], ["O", 0.8076, 0.4279, 0.701], ["Zr", 0.4559, 0.9881, 0.7784], ["Al", 0.2351, 0.3622, 0.8134], ["O", 0.758, 0.7285, 0.6169], ["O", 0.0081, 0.1925, 0.3274], ["O", 0.1155, 0.2581, 0.8611], ["Zr", 0.7694, 0.0572, 0.7115], ["O", 0.0238, 0.9905, 0.8093], ["O", 0.1819, 0.5281, 0.2936], ["Zr", 0.5902, 0.5357, 0.7854], ["O", 0.5039, 0.9319, 0.3145], ["Zr", 0.5523, 0.2621, 0.5808], ["O", 0.1835, 0.7363, 0.3819], ["Al", 0.9707, 0.1054, 0.8408], ["O", 0.835, 0.3313, 0.8243], ["O", 0.3545, 0.7758, 0.7776], ["O", 0.2337, 0.2824, 0.5307], ["O", 0.5012, 0.4192, 0.5947], ["O", 0.9862, 0.9046, 0.2977], ["O", 0.3064, 0.0307, 0.7862], ["O", 0.9614, 0.1891, 0.5411], ["O", 0.9062, 0.5105, 0.3361], ["O", 0.7886, 0.9213, 0.36], ["O", 0.6416, 0.0046, 0.4156], ["O", 0.8524, 0.0969, 0.789], ["Zr", 0.5072, 0.5863, 0.3801], ["O", 0.1752, 0.0915, 0.4408], ["Zr", 0.116, 0.4228, 0.6935], ["Zr", 0.052, 0.061, 0.3664], ["O", 0.6084, 0.8287, 0.8915], ["O", 0.8187, 0.4198, 0.4468], ["Zr", 0.5203, 0.0235, 0.478], ["O", 0.7593, 0.6994, 0.8118], ["O", 0.0488, 0.791, 0.6261], ["O", 0.8077, 0.235, 0.2742], ["O", 0.9457, 0.1009, 0.4395], ["O", 0.6137, 0.914, 0.5185], ["O", 0.6671, 0.1615, 0.7589], ["O", 0.7057, 0.1755, 0.6233], ["O", 0.3539, 0.1539, 0.6244], ["Zr", 0.7621, 0.0677, 0.5726], ["Al", 0.7617, 0.3891, 0.3779], ["Al", 0.7485, 0.7318, 0.5457], ["O", 0.8392, 0.0172, 0.6361], ["O", 0.5527, 0.9367, 0.7092], ["Zr", 0.0058, 0.3728, 0.3211], ["Zr", 0.5341, 0.5992, 0.639], ["O", 0.8342, 0.0923, 0.8882], ["O", 0.7942, 0.6326, 0.5065], ["Al", 0.7421, 0.3469, 0.7627], ["Zr", 0.1911, 0.5961, 0.4445], ["Zr", 0.023, 0.7259, 0.3267], ["O", 0.2799, 0.8975, 0.6823], ["Zr", 0.4371, 0.4358, 0.5145], ["O", 0.0748, 0.6807, 0.4803], ["O", 0.8136, 0.6693, 0.2481], ["Al", 0.2054, 0.1703, 0.6454], ["Zr", 0.1783, 0.8809, 0.4459], ["H", 0.704, 0.9576, 0.2258], ["H", 0.808, 0.2215, 0.2353], ["H", 0.7639, 0.5817, 0.2283], ["H", 0.0258, 0.9389, 0.262], ["H", 0.7628, 0.9998, 0.9018], ["H", 0.5586, 0.8758, 0.8776], ["H", 0.5384, 0.7364, 0.9037], ["H", 0.9196, 0.3972, 0.8432]]}, "definitions": "The barrier for holes is the channel's valence edge less the insulator's, and that for electrons is the insulator's conduction edge less the channel's. By our own rule, the glass's valence edge passes over one filled level for every 20 anions, which in oxides usually puts it 0.2 to 0.7 eV under the highest, and with nitrogen can put it further. Its conduction edge passes over up to as many empty levels that are spread over fewer than ten atoms.", "run_times": ["r²SCAN and HSE06 on the channel in our DFT code, 2 runs (3 to 12 atoms): 22 to 28 s each on 16 vCPUs (AMD EPYC, Intel Xeon).", "melt, quench and vibrations of the glass with PET-MAD, 6 runs (114 atoms): 1,701 to 1,749 s each on 4 vCPUs (AMD EPYC).", "r²SCAN relaxation of the glass in our DFT code, 6 runs (114 atoms): 88 to 669 s each on 16 vCPUs (AMD EPYC).", "levels of the glass in our DFT code, once with HSE06 and twice with dielectric-dependent PBE0, 6 runs (114 atoms): 209 to 320 s each on 16 vCPUs (AMD EPYC).", "melt and quench of the film with PET-MAD, 16 runs (126 atoms): 695 to 2,047 s each on 4 vCPUs (AMD EPYC, Intel Xeon).", "relaxation of the sheet on the film with PET-MAD and D3, 16 runs (162 atoms): 401 to 667 s each on 4 vCPUs (AMD EPYC).", "r²SCAN+rVV10 relaxation of the stack in our DFT code, 16 runs (162 atoms): 51 to 120 s each on 16 vCPUs (AMD EPYC, Intel Xeon)."]}